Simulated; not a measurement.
{"formula": "Mn3Cr2Nb(PO4)6", "space_group": "P1", "property": "Bader charges", "method": {"name": "r²SCAN+U (U = 1.7 eV on Mn and 1 eV on Cr), with Bader's analysis of the density", "program": "our DFT code", "known_error": "In our tests on over 100 crystals, our DFT code's and VASP's mean charges of an element differed by 0.01 e in the median, and by about 0.3 e at most, in perchlorates, where our DFT code's match a calculation with all the electrons."}, "notes": ["Sites are numbered by element in the order of the structure's list, and are given only where an element's atoms differ by 0.05 e or more.", "A Bader charge is not an oxidation state: in a salt it's usually smaller, and in an alloy it also counts how the atoms share the space.", "Our own script averages the atoms' charges, and gives any maximum of the density on a bond between two like atoms of a non-metal or metalloid to those atoms.", "The remaining notes are on the crystal's structure and ground state.", "In our tests on oxides, the gap in r²SCAN with a U missed measured ones by 0.5 eV on average, and was about as often too wide as too narrow.", "r²SCAN+U can choose the wrong magnetic order, or give one to a crystal that really has none.", "With a U, an order of the d orbitals can distort a crystal far more than it really does."], "caution": "The crystal's structure or ground state is in some doubt; see the notes after the results.", "values": {"mean_charges_e": {"Mn": 1.74, "Cr": 2.0, "Nb": 2.94, "P": 3.88, "O": -1.48}, "charges_of_unlike_sites_e": {"Mn1": 1.62, "Mn2": 1.94, "Mn3": 1.66, "O1": -1.54, "O2": -1.51, "O3": -1.47, "O4": -1.48, "O5": -1.43, "O6": -1.54, "O7": -1.44, "O8": -1.54, "O9": -1.38, "O10": -1.42, "O11": -1.44, "O12": -1.52, "O13": -1.38, "O14": -1.44, "O15": -1.5, "O16": -1.52, "O17": -1.51, "O18": -1.36, "O19": -1.49, "O20": -1.54, "O21": -1.53, "O22": -1.51, "O23": -1.48, "O24": -1.5}, "mean_basin_volumes_Å3": {"Mn": 9.3, "Cr": 8.8, "Nb": 9.1, "P": 2.9, "O": 15.0}}, "structure": {"cell": {"a": 8.312, "b": 8.347, "c": 8.409, "alpha": 62.37, "beta": 62.79, "gamma": 62.67}, "sites": [["Mn", "1a", 0, 0, 0], ["Mn", "1a", 0.1993, 0.2015, 0.2032], ["Mn", "1a", 0.6936, 0.7077, 0.7052], ["Cr", "1a", 0.343, 0.3502, 0.3512], ["Cr", "1a", 0.8459, 0.8509, 0.85], ["Nb", "1a", 0.498, 0.4987, 0.5005], ["P", "1a", 0.0925, 0.8006, 0.4045], ["P", "1a", 0.2894, 0.6, 0.9167], ["P", "1a", 0.4003, 0.0986, 0.7947], ["P", "1a", 0.5984, 0.9159, 0.2928], ["P", "1a", 0.7971, 0.4035, 0.1019], ["P", "1a", 0.9111, 0.2971, 0.6097], ["O", "1a", 0.0242, 0.8171, 0.2602], ["O", "1a", 0.0932, 0.7424, 0.9079], ["O", "1a", 0.1082, 0.2804, 0.4565], ["O", "1a", 0.1789, 0.9544, 0.3418], ["O", "1a", 0.2541, 0.5942, 0.4281], ["O", "1a", 0.2584, 0.0265, 0.809], ["O", "1a", 0.2654, 0.4389, 0.1127], ["O", "1a", 0.3379, 0.1888, 0.9401], ["O", "1a", 0.3676, 0.525, 0.7445], ["O", "1a", 0.4246, 0.2592, 0.5867], ["O", "1a", 0.4361, 0.1121, 0.2739], ["O", "1a", 0.4394, 0.6642, 0.8967], ["O", "1a", 0.5174, 0.747, 0.3666], ["O", "1a", 0.5897, 0.4293, 0.2597], ["O", "1a", 0.6038, 0.9561, 0.786], ["O", "1a", 0.6646, 0.887, 0.4439], ["O", "1a", 0.7386, 0.9097, 0.0976], ["O", "1a", 0.7444, 0.3708, 0.5233], ["O", "1a", 0.7883, 0.605, 0.9577], ["O", "1a", 0.8157, 0.2547, 0.0383], ["O", "1a", 0.8693, 0.4466, 0.6844], ["O", "1a", 0.9027, 0.0988, 0.7467], ["O", "1a", 0.9475, 0.344, 0.1908], ["O", "1a", 0.9524, 0.7907, 0.6055]], "relaxed_in": "r²SCAN+U (U = 1.7 eV on Mn and 1 eV on Cr)", "starting_structure": "a calculated one from the Materials Project"}, "ground_state": {"method": "r²SCAN+U", "program": "our DFT code", "energy_above_hull_meV_per_atom": 109, "magnetic_order": "antiferromagnetic"}, "notes_on_the_results": {"notes": ["The remaining notes are on the crystal's structure and ground state.", "The crystal's relaxation began in space group R3 with 36 atoms in the primitive cell, and didn't keep that symmetry."]}, "run_times": {"this_property": ["Our DFT code, r²SCAN+U single point with Bader charges (72 atoms, 72 k-points, spin-polarised): 6.9 min on 32 vCPUs (AMD EPYC)."]}}